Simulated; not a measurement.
{"formula": "Sr2La2CuMnO8", "space_group": "C2/m", "property": "effective masses", "method": {"name": "r²SCAN+U without spin–orbit coupling or phonons, as the bare bands' conductivity masses, averaged over each edge's carriers at 300 K", "program": "The DFT code and BoltzTraP2 26.3.1", "known_error": "We have no test on magnets, whose masses depend strongly on the functional and the U."}, "notes": ["A carrier's mass is the harmonic mean over directions.", "The distance to the next band is the least at one k-point, among the states within 0.1 eV of the edge.", "The masses are averaged over magnetic domains.", "The moments are held in their order, which a real crystal may have lost at 300 K. Another order, even of nearly the same energy, can halve or double a heavy mass.", "These masses can depend strongly on the U, and with the same U two codes differed by a quarter in one of our tests. Real carriers in such a crystal may hop as small polarons, which are left out.", "The remaining notes are on the crystal's structure and ground state.", "r²SCAN binds monovalent Cu in oxides too weakly against divalent Cu and the metal, by about 0.1 eV for each Cu atom in our test against measurement. So it makes Cu₂O unstable against CuO and Cu, though the real one is stable.", "r²SCAN+U can choose the wrong magnetic order, or give one to a crystal that really has none."], "caution": "Some of these results are doubtful; see the notes after them.", "structure": {"cell": {"a": 13.447, "b": 3.78, "c": 15.25, "beta": 106.92}, "sites": [["Sr", "4i", 0.3525, 0, 0.2168], ["Sr", "4i", 0.3579, 0, 0.9637], ["La", "4i", 0.3601, 0, 0.4638], ["La", "4i", 0.3654, 0, 0.7112], ["Cu", "4i", 0.0057, 0, 0.6269], ["Mn", "4i", 0.005, 0, 0.8758], ["O", "2a", 0, 0, 0], ["O", "2c", 0, 0, 0.5], ["O", "4i", 0.004, 0, 0.753], ["O", "4i", 0.1514, 0, 0.1695], ["O", "4i", 0.1566, 0, 0.915], ["O", "4i", 0.1797, 0, 0.4205], ["O", "4i", 0.1871, 0, 0.6644], ["O", "4i", 0.5014, 0, 0.8746], ["O", "4i", 0.4984, 0, 0.3754]], "relaxed_in": "r²SCAN+U (U = 1.7 eV on Mn)", "starting_structure": "a calculated one from the Alexandria database"}, "values": {"electron_mass_mₑ": 0.83, "electron_masses_by_direction_mₑ": {"along b": 0.34, "at 2° from c": 1.6, "at 2° from the normal to the bc plane": 22}, "electron_density_of_states_mass_mₑ": 1.7, "effective_density_of_conduction_states_at_300_K_per_cm3": 5.4e+19, "distance_to_the_next_conduction_band_of_its_spin_eV": 0.16, "hole_mass_mₑ": 1.5, "hole_masses_by_direction_mₑ": {"at 8° from c": 0.72, "along b": 2.7, "at 8° from the normal to the bc plane": 4.2}, "hole_density_of_states_mass_mₑ": 3.0, "effective_density_of_valence_states_at_300_K_per_cm3": 1.3e+20, "distance_to_the_next_valence_band_of_its_spin_eV": 0.11}, "ground_state": {"method": "r²SCAN+U", "program": "dft", "energy_above_hull_meV_per_atom": 7, "magnetic_order": "antiferromagnetic"}, "notes_on_the_results": {"notes": ["The gap of these bands, 0.35 eV, is well under HSE06's, 1.55, but HSE06 can overstate the gaps of such compounds, so either may be the nearer.", "The real crystal may be a metal, without these band edges.", "The magnetic cell is twice as large as the crystal's primitive cell. That folds the bands, so the next band can be the same one, brought from another wavevector.", "The remaining notes are on the crystal's structure and ground state.", "The crystal has moments on Cu, which has no U, and in our tests on such compounds the gap in r²SCAN+U was typically a third of HSE06's."]}, "run_times": {"this_property": ["r²SCAN+U single point with band energies, 11 runs (56 atoms, 96 k-points, spin-polarised): from 82 s (bands at 1 k-point) to 7.2 min (bands at 160 k-points) on 16 vCPUs (AMD EPYC), summing to 44 min.", "BoltzTraP2, band interpolation and Boltzmann transport (56 atoms, 14 bands, 581 irreducible k-points): 34 s on 4 vCPUs (AMD EPYC).", "Together these used 12 vCPU-hours."]}}